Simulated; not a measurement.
{"formula": "BaBi2F12", "space_group": "P-1", "property": "spin–orbit splittings at the band edges", "method": {"name": "r²SCAN with spin–orbit coupling", "program": "dft", "known_error": "In our tests on 11 semiconductors with no atom heavier than tellurium, r²SCAN's split-off energies were typically 5% under the measured ones (in Carrier and Wei, arXiv:cond-mat/0403409), while its gaps are usually too narrow, and its spin splittings have had only one test against measurement (Sakano et al., arXiv:1205.3005)."}, "notes": ["The bands, and so the gap, were made self-consistent with spin–orbit coupling, with no atom moved.", "The crystal has an inversion, which with time reversal keeps every level twofold, so no band's spins are split.", "Coordinates of k are in the reciprocal axes of the conventional cell.", "The remaining notes are on the crystal's structure and ground state.", "The gap of a halide in r²SCAN+rVV10 is typically 25 to 35% too narrow, by our tests."], "caution": "The crystal's structure or ground state is in some doubt; see the notes after the results.", "structure": {"cell": {"a": 4.957, "b": 4.97, "c": 9.002, "alpha": 102.12, "beta": 91.42, "gamma": 97.22}, "sites": [["Ba", "1a", 0, 0, 0], ["Bi", "2i", 0.4047, 0.3083, 0.7122], ["F", "2i", 0.1116, 0.4605, 0.8519], ["F", "2i", 0.1667, 0.9466, 0.7056], ["F", "2i", 0.2351, 0.406, 0.5352], ["F", "2i", 0.2933, 0.8642, 0.3908], ["F", "2i", 0.3693, 0.3193, 0.2177], ["F", "2i", 0.4555, 0.7808, 0.0888]], "relaxed_in": "r²SCAN+rVV10", "starting_structure": "a guess, made by putting other elements into another crystal's structure, and relaxing or resizing it with learned potentials"}, "values": {"r²SCAN_gap_without_the_coupling_eV": 3.44, "r²SCAN_gap_with_the_coupling_eV": 3.48, "valence_top_at": "near k = (−0.04, 0.42, 0.25)", "conduction_bottom_at": "Γ", "valence_spin_splitting_meV": 0, "valence_spin_splitting_coefficient_α_eV_Å": 0, "conduction_spin_splitting_meV": 0, "conduction_spin_splitting_coefficient_α_eV_Å": 0}, "ground_state": {"method": "r²SCAN+rVV10", "program": "dft", "energy_above_hull_meV_per_atom": 0, "magnetic_order": "none"}, "notes_on_the_results": {"notes": ["Without the coupling, neither edge is a threefold level that lies clear of the other bands, so no split-off energy is given.", "The remaining notes are on the crystal's structure and ground state.", "Learned potentials relaxed some other structures of this formula and put them higher, and DFT didn't calculate them, so one may still be lower."]}, "run_times": {"this_property": ["r²SCAN single point (15 atoms, 48 k-points): 10 s on 4 vCPUs (AMD EPYC).", "r²SCAN single point (15 atoms, 192 k-points): 14 s on 16 vCPUs (AMD EPYC).", "r²SCAN single point with band energies, 2 runs (15 atoms, 48 k-points): 8 s (bands at 51 k-points) and 16 s (bands at 185 k-points) on 16 vCPUs (AMD EPYC).", "r²SCAN+SOC single point with band energies (15 atoms, 48 k-points, with a search for the band edges over many further k-points): 17 s on 16 vCPUs (AMD EPYC).", "Together these used 15 vCPU-minutes."]}}